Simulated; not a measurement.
{"formula": "Ag2TcI6", "space_group": "R-3", "property": "altermagnetism and spin splitting", "method": {"name": "r²SCAN+rVV10", "program": "dft", "known_error": "Its classing of a given order agreed with a second analysis for all 137 antiferromagnets in our tests, so it is as sure as the calculated order and structure."}, "notes": ["These values belong to the calculated collinear order, which may well not be the real one, and another order would have others.", "The values leave out spin–orbit coupling.", "The remaining notes are on the crystal's structure and ground state.", "Without a U, the gap in r²SCAN+rVV10 of a compound with moments on an open d shell can be several times too narrow.", "r²SCAN+rVV10 can choose the wrong magnetic order, or give one to a crystal that really has none."], "caution": "The crystal's structure or ground state is in some doubt; see the notes after the results.", "structure": {"cell": {"a": 7.279, "c": 19.433}, "sites": [["Ag", "6c", 0, 0, 0.3192], ["Tc", "3a", 0, 0, 0], ["I", "18f", 0.0172, 0.3136, 0.0829]], "relaxed_in": "r²SCAN+rVV10", "starting_structure": "a calculated one, made by putting other elements into a structure from the Materials Project or the Crystallography Open Database and relaxing it with the learned potential PET-OMat"}, "values": {"is_altermagnet": false, "largest_spin_moment_within_a_sphere_μB": 2.24}, "ground_state": {"method": "r²SCAN+rVV10", "program": "dft", "energy_above_hull_meV_per_atom": 0, "magnetic_order": "antiferromagnetic"}, "notes_on_the_results": {"notes": ["In the calculated order, spins are opposed in 2/3 of the Tc–Tc pairs at 7.28 Å and in 2/3 at 7.72 Å. The real crystal's pattern can be another.", "It isn't an altermagnet, since a translation takes one spin's atoms to the other's, which makes the two spins' bands the same at every k-point. None of the orders that were searched is one.", "The remaining notes are on the crystal's structure and ground state.", "The crystal's relaxation moved far from the starting structure.", "A non-collinear magnetic order, of which none was calculated, is likely to be lower."]}}